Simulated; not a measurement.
{"formula": "La3Rh3Si2", "space_group": "Pnma", "property": "orbital make-up of the electronic states", "method": {"name": "r²SCAN, with Löwdin's projections of the states", "program": "our DFT code", "known_error": "In our tests on 61 crystals, our DFT code and VASP agreed within 0.05 eV on a centre and 1 point on a share nine times in ten, but another choice of orbitals often changes a share by 10 to 60% of itself, and typically moves a centre by 0.1 eV, or by 0.3 for an early metal's d and 0.7 for a metal's p."}, "notes": ["Our DFT code projects the states on free atoms' orbitals, made orthogonal by Löwdin's method, and our own script averages over energy, so counts and shares are approximate.", "A shell's centre is the mean energy of the middle 80% of its filled states, over all its element's atoms, and its marks are the means around their 10% and 90% points. Its count includes its share of the bonds, so a formally empty shell has one too.", "Energies are from the Fermi level, and states are counted down to −12 eV, or −17 for La 5d and Si 3p. A shell may have gaps between its marks, so its centre is a mean and needn't be a level. Weight in a distant band can pull a mark far out, and the centre too.", "Densities of states are of both spins, and are converged to about 5%, except beside narrow peaks and in dips. Those at the Fermi level are averaged over about 0.1 eV, so beside a steep edge they take in its tail.", "The rest of the states lies in shells that aren't named, such as most elements' outer s, or in no orbital, as between the atoms. Most metals' empty p shells aren't projected on, so their neighbours' counts and shares take in part of that weight.", "The d shell of La is wide enough to take in part of the neighbours' states, so its weight in the filled states and at the Fermi level can be too high.", "The f shell of La is empty in the free atom, so its count is mixed in from other states, and its weight in the filled states and at the Fermi level depends much on the projection."], "values": {"filled_shells": {"La 5d": {"electrons_per_atom": 2.1, "centre_eV": -2.36, "lower_mark_eV": -5.8, "upper_mark_eV": -0.4}, "La 4f": {"electrons_per_atom": 0.2, "centre_eV": -1.91, "lower_mark_eV": -3.9, "upper_mark_eV": -0.3}, "Rh 4d": {"electrons_per_atom": 8.4, "centre_eV": -2.66, "lower_mark_eV": -4.2, "upper_mark_eV": -1.4}, "Si 3p": {"electrons_per_atom": 2.8, "centre_eV": -3.03, "lower_mark_eV": -4.7, "upper_mark_eV": -0.6}}, "states_at_the_fermi_level_per_eV_per_atom": 0.56, "mean_states_per_eV_per_atom_in_ranges_from_the_fermi_level": {"−1.5 to 0 eV": 0.57, "−0.3 to 0 eV": 0.55, "0 to 0.3 eV": 0.58, "0 to 1.5 eV": 0.76}, "shares_at_the_fermi_level_percent": {"La 5d": 46, "Rh 4d": 21, "Si 3p": 14, "La 4f": 5, "the rest": 14}, "states_at_the_fermi_level_per_eV_per_atom_of_its_element": {"La 5d": 0.69, "La 4f": 0.072, "Rh 4d": 0.32, "Si 3p": 0.32}}, "structure": {"cell": {"a": 7.846, "b": 14.988, "c": 5.921}, "sites": [["La", "4c", 0.1563, 0.25, 0.1231], ["La", "8d", 0.0236, 0.1077, 0.6504], ["Rh", "4c", 0.318, 0.25, 0.5424], ["Rh", "8d", 0.1539, 0.0379, 0.1044], ["Si", "8d", 0.1341, 0.5931, 0.8604]], "relaxed_in": "r²SCAN", "starting_structure": "a calculated one from the Materials Project"}, "ground_state": {"method": "r²SCAN", "program": "our DFT code", "energy_above_hull_meV_per_atom": 3, "magnetic_order": "none"}, "notes_on_the_results": {"notes": ["Within 1.5 eV of the Fermi level the density of states, per eV and atom and averaged over about 0.1 eV, is highest (1.00) at +0.95 eV. Within 1.5 eV of the Fermi level it is lowest (0.42) at −1.30 eV."]}, "run_times": {"this_property": ["Our DFT code, r²SCAN single point with density of states (32 atoms, 90 k-points, 495-point k-mesh for the density of states): 3.3 min on 16 vCPUs (AMD EPYC)."]}}